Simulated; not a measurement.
{"formula": "C12H14Br2CdN2", "space_group": "P2_1/c", "property": "Bader charges", "method": {"name": "r²SCAN+rVV10, with Bader's analysis of the density", "program": "our DFT code", "known_error": "In our tests on over 100 crystals, our DFT code's and VASP's mean charges of an element differed by 0.01 e in the median, and by about 0.3 e at most, in perchlorates, where our DFT code's match a calculation with all the electrons."}, "notes": ["Sites are numbered by element in the order of the structure's list, and are given only where an element's atoms differ by 0.05 e or more.", "A Bader charge is not an oxidation state: in a salt it's usually smaller, and in an alloy it also counts how the atoms share the space.", "Our own script averages the atoms' charges, and gives any maximum of the density on a bond between two like atoms of a non-metal or metalloid to those atoms.", "The remaining notes are on the crystal's structure and ground state.", "The gap in r²SCAN+rVV10 is typically 20 to 30% too narrow, by our tests."], "values": {"mean_charges_e": {"N": -1.33, "H": 0.06, "Cd": 1.15, "C": 0.16, "Br": -0.63}, "charges_of_unlike_sites_e": {"H1": 0.07, "H2": 0.03, "H3": 0.09, "H4": 0.08, "H5": 0.08, "H6": 0.03, "H7": 0.02, "C1": -0.04, "C2": 0.52, "C3": -0.03, "C4": 0.52, "C5": 0.0, "C6": -0.01}, "mean_basin_volumes_Å3": {"N": 13.9, "H": 6.6, "Cd": 16.4, "C": 10.3, "Br": 36.3}}, "structure": {"cell": {"a": 3.902, "b": 14.776, "c": 11.539, "beta": 87.96}, "sites": [["N", "4e", -0.0011, 0.1573, 0.9529], ["H", "4e", -0.0536, 0.0897, 0.3732], ["H", "4e", 0.033, 0.0768, 0.6214], ["H", "4e", 0.2317, 0.6301, 0.7005], ["H", "4e", 0.2754, 0.7065, 0.2576], ["H", "4e", 0.2279, 0.1958, 0.103], ["H", "4e", 0.3668, 0.1513, 0.6551], ["H", "4e", 0.4223, 0.0734, 0.5397], ["Cd", "2a", 0, 0, 0], ["C", "4e", -0.0389, 0.1606, 0.3969], ["C", "4e", 0.1369, 0.6837, 0.6463], ["C", "4e", 0.1609, 0.726, 0.1772], ["C", "4e", 0.1163, 0.2207, 0.0242], ["C", "4e", 0.1038, 0.1869, 0.5007], ["C", "4e", 0.239, 0.1189, 0.5836], ["Br", "4e", 0.5129, 0.5322, 0.3321]], "relaxed_in": "r²SCAN+rVV10", "starting_structure": "a measured one from the Crystallography Open Database"}, "ground_state": {"method": "r²SCAN+rVV10", "program": "our DFT code", "energy_above_hull_meV_per_atom": 147, "magnetic_order": "none"}, "notes_on_the_results": {"notes": ["The remaining notes are on the crystal's structure and ground state.", "Its volume ends 6% smaller than in the measured structure from which it began. The calculation leaves out thermal and zero-point expansion."]}, "run_times": {"this_property": ["Our DFT code, r²SCAN+rVV10 single point with Bader charges (62 atoms, 64 k-points): 30 s on 16 vCPUs (AMD EPYC)."]}}